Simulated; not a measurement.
{"formula": "Rb2Ga2Sb2O7", "space_group": "P-3m1", "property": "refractive index and optical absorption", "method": {"name": "r²SCAN by independent particles, moved to HSE06's gap, without excitons, local fields, phonons or spin–orbit coupling", "program": "dft", "known_error": "In our tests on 54 crystals with direct gaps over 1.2 eV, it missed the refractive index measured below the gap by 3% on average, while Abbe numbers were about a quarter too high, and absorption near the edge was often only half the measured."}, "notes": ["If p, d or f levels of Sb form a band edge, spin–orbit coupling mixes them, which can shrink the spread between polarisations.", "The remaining notes are on the crystal's structure and ground state.", "The gap in r²SCAN is typically 20 to 30% too narrow, by our tests."], "structure": {"cell": {"a": 5.776, "c": 8.576}, "sites": [["Rb", "2d", "1/3", "2/3", 0.4073], ["Ga", "2c", 0, 0, 0.2081], ["Sb", "2d", "1/3", "2/3", 0.8403], ["O", "1a", 0, 0, 0], ["O", "6i", 0.1718, 0.8282, 0.7121]], "relaxed_in": "r²SCAN", "starting_structure": "a calculated one, made by putting other elements into a structure from the Materials Project or the Crystallography Open Database and relaxing it with the learned potential PET-OMat"}, "values": {"refractive_index_at_long_wavelengths": 1.77, "electronic_permittivity": 3.15, "refractive_index_at_589_nm": 1.82, "refractive_index_at_589_nm_by_polarisation": {"across c": 1.84, "along c": 1.77}, "birefringence_at_long_wavelengths": 0.051, "birefringence_at_589_nm": 0.063, "abbe_number": 26, "onset_of_direct_absorption_at_1_per_μm_eV": 4.75, "onset_above_band_gap_eV": 0.19, "onset_of_direct_absorption_at_10_per_μm_eV": 4.85, "direct_absorption_at_589_nm_per_μm": 0, "efficiency_of_an_ideal_solar_cell_0.5_μm_thick_by_direct_absorption_percent": 0.0}, "ground_state": {"method": "r²SCAN", "program": "dft", "energy_above_hull_meV_per_atom": 0, "magnetic_order": "none"}, "notes_on_the_results": {"notes": ["Every transition is moved up by 0.80 eV, which makes the least direct gap 4.75 eV, as in HSE06. The band gap in HSE06 is 4.56 eV, and without phonons nothing is absorbed between the two.", "The transition across r²SCAN's least direct gap, at K, is allowed: its Kane energy 2|p|²/m is 2.31 eV, as a mean over polarisations (3.5 across c and 0.00 along c). That is summed over the 2 transitions within about 0.03 eV of the lowest.", "Some polarisation reaches 1 per μm at 4.75 eV, and at 5.10 eV all of them do, a spread of 0.36 eV. By axis, it is first reached at 4.75 eV across c and 5.10 eV along c.", "Up to 12 eV, the mean ε₂, smoothed by 0.1 eV, has 5 peaks, of which the lowest in energy and the most prominent are 3.5 at 5.2 eV, 3.2 at 7.7 eV, 2.7 at 8.7 eV and 2.4 at 10.6 eV.", "The onsets share the error of HSE06's gap. In our tests on crystals other than halides to which it gave 4 to 6 eV, HSE06 missed 14 measured band gaps by 0.4 eV on average, nearly always too narrow, and 28 edges of absorption by as much, either way."]}, "run_times": {"this_property": ["HSE06 single point with band energies (13 atoms, 36 k-points, bands at 6 k-points): 22 s on 16 vCPUs (AMD EPYC).", "r²SCAN single point with independent-particle optics (13 atoms, 100 k-points, 107 bands, k·p interpolation between the k-points): 66 s on 4 vCPUs (Intel Xeon).", "r²SCAN single point with independent-particle optics (13 atoms, 100 k-points, 1 k-point for the optics, 27 empty bands): 23 s on 4 vCPUs (Intel Xeon).", "Together these used 12 vCPU-minutes."]}}